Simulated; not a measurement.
{"formula": "CuAlSeS", "space_group": "Cc", "property": "surface energy and band edges", "of": {"face": "(0 1 0)", "termination": "Cu, with AlSeS at 0.15 Å beneath it as cut"}, "method": {"name": "r²SCAN on a slab, with HSE06 for the band edges that are marked so", "program": "dft", "known_error": "In our tests on ten faces, ionisation energies were on average 0.4 eV off in HSE06 and 0.8 in r²SCAN, and up to 1.1 and 1.7 too low (MgO), and seven faces' affinities 0.3 and 0.4 eV off on average, and up to 0.9 and 1.2; the surface energy is untested."}, "notes": ["The band edges are the crystal's own, and leave out the face's states in the gap.", "The cut breaks 4.8 Al–Se (2.39 Å) and 4.8 Cu–S (2.29 Å) bonds per nm², for the two new faces together.", "The slab is bare and stoichiometric. A learned potential (PET-OMat) chose its cut and starting positions, from which r²SCAN relaxed it, with its middle held. A reconstruction may have been missed.", "The remaining notes are on the crystal's structure and ground state.", "r²SCAN puts Cu's and Ag's filled d levels too high, so such a compound's gap is typically 0.6 to 1.1 eV too narrow, and can close."], "structure": {"cell": {"a": 7.699, "b": 7.698, "c": 6.584, "beta": 125.29}, "sites": [["Cu", "4a", 0, 0.1403, 0], ["Al", "4a", 0.0209, 0.3812, 0.5003], ["Se", "4a", 0.1401, 0.1245, 0.7501], ["S", "4a", 0.1361, 0.3801, 0.2506]], "relaxed_in": "r²SCAN", "starting_structure": "a calculated one from the Open Quantum Materials Database", "slab": {"atoms": 40, "thickness_A": 19.2, "surface_cell": {"a": 6.58, "b": 6.64, "gamma": 108.8}}}, "values": {"surface_energy_J_per_m2": 0.54, "ionisation_energy_eV": 5.49, "electron_affinity_eV": 3.61, "ionisation_energy_hse06_eV": 6.18, "electron_affinity_hse06_eV": 3.49, "gap_at_face_eV": 1.61, "empty_surface_states_below_conduction_bottom_eV": 0.26, "tensile_surface_stress_averaged_over_directions_N_per_m": 0.4, "outer_atoms_move_out_from_slab_middle_A": {"Cu": -0.64}}, "ground_state": {"method": "r²SCAN", "program": "dft", "energy_above_hull_meV_per_atom": 5, "magnetic_order": "none"}, "notes_on_the_results": {"notes": ["Another cut of this face gives 0.55 J/m²."]}, "run_times": {"this_property": ["The learned potential PET-OMat, first guess at the structure, which DFT may not use (8 atoms): 7 s on 4 vCPUs (Intel Xeon).", "The learned potential PET-OMat, screening and relaxations of candidate slabs, 3 runs (at most 128 atoms): from 40 s (1 face) to 2.5 min (14 faces) on 16 vCPUs, summing to 4.0 min.", "r²SCAN single point, 14 runs (16 k-points, cell with vacuum): from 9 s (24 atoms) to 41 s (40 atoms) on 16 vCPUs, summing to 4.9 min.", "r²SCAN single point, 11 runs: from 11 s (24 atoms, 6 k-points, cell with vacuum) to 1.7 min (24 atoms, 16 k-points, cell with vacuum) on 4 vCPUs, summing to 5.3 min.", "r²SCAN relaxation in a fixed cell, 12 runs (9 k-points, cell with vacuum): from 11 s (24 atoms, 5 steps) to 47 s (40 atoms, 4 steps) on 16 vCPUs, summing to 4.0 min.", "r²SCAN single point with band energies, 6 runs (40 atoms, 16 k-points, cell with vacuum): from 32 s to 68 s (both of those: bands at 20 k-points) on 16 vCPUs, summing to 4.7 min.", "r²SCAN single point with band energies, 2 runs (8 atoms, bands at 1 k-point): 5 s (60 k-points) and 10 s (48 k-points) on 4 vCPUs.", "HSE06 single point with band energies (8 atoms, 60 k-points, bands at 1 k-point): 24 s on 16 vCPUs (AMD EPYC).", "HSE06 single point, 6 runs (24 atoms, cell with vacuum): from 18 s (4 k-points) to 61 s (6 k-points) on 16 vCPUs, summing to 3.6 min.", "Together these used 6.2 vCPU-hours.", "These runs were for 6 cuts of its faces together."]}}